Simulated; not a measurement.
{"material": "Mo₂B on AlGaSb₂(001)", "family": "metallic compounds on III–V and II–VI semiconductors", "design": {"semiconductor": "AlGaSb2", "face": "(001)", "contact": "Mo2B"}, "name": "Mo₂B on AlGaSb₂(001)", "semiconductor": "AlGaSb2", "semiconductor_face": "(001)", "contact": "Mo2B", "contact_structure": "relaxed from COD 1511240", "contact_space_group": "I4/mcm", "spin": "none, so any magnetic order is left out", "terminating_element": null, "segregated_element": null, "method": "Periodic cells of alternating semiconductor and contact, each with two interfaces and its own orientation of the contact, which takes the strain. The learned potential PET-MAD chose each cell's endings and arrangement. Our DFT code then relaxed all but the semiconductor's middle in r²SCAN (with that build's own PAW datasets, at 480 eV). That build's own runs of the bulk crystals set its energies and levels against tables of the crystals' lattices, energies of formation and HSE06 band edges. Those tables and the comparison with measurements were made beforehand, with older builds of our DFT code. A barrier joins r²SCAN's Fermi level to the bulk's HSE06 band edges through the electrostatic potential in that middle, with spin–orbit coupling in the valence edge. It and the interface energy are means of the cell's two interfaces. The interface energy is against the bulk semiconductor and the strained contact, whose strain energy is the learned potential's, at the chemical potentials given, which are in the middle of any range that is left free, and against the pure element for any added atoms. That with no reservoir has each cell at the potentials that favour it least, of those that the two crystals allow with the difference between the two mixed elements held as given. A relaxation has settled once its forces are under 0.12 eV/Å and the next step promises under 0.03 eV, or once they are under 0.35 eV/Å and two steps have gained under 0.03 eV.", "check_against_measurements": {"summary": "This method failed its comparison with measurements on such contacts. Against 47 published barriers of cleanly laid contacts on III–V crystals, nearly all pure metals and two on an antimony-covered face, it was 0.30 eV off (root mean square), and 0.19 eV too low on average. The difference between two contacts on one crystal was 0.22 eV off, which is worse than the 0.17 eV of predicting none, though the difference between two semiconductors under one metal did beat that. These compounds, the ordered alloys and interface energies are unchecked. So these values are this method's, and aren't known to be a real contact's.", "properties": {}}, "notes": ["with one cell, the barrier is that of the arrangement found, and another search could give a different one", "every interface is clean and at 0 K; the search lets the outer 3 to 4 Å of each crystal mix, which for a reactive metal can take up most or all of the contact, as that may be only 11 Å thick", "the search is short and can miss the lowest arrangement, and the barriers have no image lowering or band bending", "the k-mesh is shifted to leave out the zone's centre, so states at a band's very edge aren't sampled; a negative barrier means that the Fermi level lies in the band, and its size is rough", "VASP supplied the band edges' small steps from the k-mesh to the true extrema, and the spin–orbit shift", "the two mixed elements' chemical potentials differ as the energies of formation of AlSb and GaSb do, or as nearly as the contact allows", "AlGaSb₂ is an ordered crystal, which stands for the alloy with equal parts", "a parent compound's calculated gap is 0.2 to 0.4 eV too narrow, so this crystal's is probably narrower than the real alloy's"], "caution": "Some of these results are doubtful; see the notes after them.", "electron_barrier_eV": 0.44, "hole_barrier_eV": 0.41, "hse06_band_gap_eV": 0.85, "interface_energy_J_per_m2": 1.61, "interface_energy_with_no_reservoir_J_per_m2": 1.74, "values_are": "means over the cells", "cells_without_a_result": 0, "barrier_standard_error_eV": 0.14, "barrier_standard_error_is": "from the 0.14 eV by which such a contact's cells usually scatter", "chemical_potentials_against_the_elements_eV": {"Al": -0.3, "Ga": -0.23, "Sb": -0.23, "Mo": -0.25, "B": -0.49}, "cells": [{"contact_face": "(101)", "contact_strains_percent": [0.7, -6.6], "area_angstrom2": 114.0, "formula": "Al31B48Ga25Mo96Sb48", "electron_barrier_eV": 0.44, "hole_barrier_eV": 0.41, "interface_energy_J_per_m2": 1.61, "k_mesh": [4, 2, 1], "largest_force_eV_per_angstrom": 0.114, "relaxation_settled": true, "thickest_mixed_layer_angstrom": 0.0, "contact_atoms": 144, "contact_atoms_over_3.6_angstrom_from_the_semiconductors": 96, "structure_from_the_learned_potential": {"lattice_angstrom": [[8.716, 0.0, 0.0], [0.0, 13.075, 0.0], [0.876, 1.824, 40.394]], "species": ["Mo", "Mo", "Mo", "Mo", "Mo", "Mo", "B", "B", "B", "B", "B", "Mo", "Mo", "Mo", "Mo", "Mo", "B", "Mo", "Mo", "B", "Mo", "B", "Mo", "Mo", "B", "B", "B", "Mo", "Mo", "B", "Mo", "Mo", "Mo", "Mo", "Mo", "Mo", "Al", "Al", "Al", "Al", "Al", "Al", "Ga", "Al", "Sb", "Sb", "Sb", "Sb", "Sb", "Sb", "Ga", "Ga", "Ga", "Ga", "Ga", "Ga", "Sb", "Sb", "Sb", "Sb", "Sb", "Sb", "Al", "Al", "Al", "Al", "Al", "Al", "Sb", "Sb", "Sb", "Sb", "Sb", "Sb", "Ga", "Ga", "Ga", "Ga", "Ga", "Ga", "Sb", "Sb", "Sb", "Sb", "Sb", "Sb", "Al", "Al", "Al", "Al", "Al", "Al", "Sb", "Sb", "Sb", "Sb", "Sb", "Sb", "Ga", "Ga", "Ga", "Ga", "Ga", "Ga", "Sb", "Sb", "Sb", "Sb", "Sb", "Sb", "Al", "Al", "Al", "Al", "Al", "Al", "Sb", "Sb", "Sb", "Sb", "Sb", "Sb", "Ga", "Ga", "Ga", "Ga", "Ga", "Ga", "Sb", "Sb", "Sb", "Sb", "Sb", "Sb", "Al", "Al", "Al", "Al", "Al", "Al", "Mo", "Mo", "Mo", "Mo", "Mo", "Mo", "Mo", "Mo", "Mo", "Mo", "B", "B", "B", "Mo", "B", "Mo", "B", "B", "Mo", "Mo", "Mo", "Mo", "B", "B", "Mo", "Mo", "B", "B", "B", "B", "Mo", "Mo", "Mo", "Mo", "Mo", "Mo", "Mo", "Mo", "Mo", "Mo", "Mo", "Mo", "B", "B", "B", "B", "B", "B", "Mo", "Mo", "Mo", "Mo", "Mo", "Mo", "Mo", "Mo", "Mo", "Mo", "Mo", "Mo", "B", "B", "B", "B", "B", "B", "Mo", "Mo", "Mo", "Mo", "Mo", "Mo", "Mo", "Mo", "Mo", "Mo", "Mo", "Mo", "B", "B", "B", "B", "B", "B", "Mo", "Mo", "Mo", "Mo", "Mo", "Mo", "Mo", "Mo", "Mo", "Mo", "Mo", "Mo", "B", "B", "B", "B", "B", "B", "Mo", "Mo", "Mo", "Mo", "Mo", "Mo"], "cartesian_positions_angstrom": [[1.745, 2.065, -14.414], [0.309, 10.787, -14.406], [6.116, 2.079, -14.393], [4.656, 10.78, -14.395], [3.179, 6.439, -14.369], [7.548, 6.433, -14.36], [3.912, 2.532, -13.862], [6.828, 11.257, -13.858], [2.486, 11.248, -13.844], [8.276, 2.55, -13.842], [5.379, 6.888, -13.817], [5.249, 4.578, -13.777], [8.148, 0.23, -13.791], [3.832, 0.205, -13.783], [0.918, 4.58, -13.765], [6.727, 8.924, -13.764], [1.017, 6.892, -13.78], [2.357, 8.924, -13.764], [1.558, 12.83, -12.484], [4.336, 6.152, -12.45], [7.365, 4.132, -12.437], [1.465, 10.512, -12.452], [4.464, 8.436, -12.441], [2.983, 4.073, -12.427], [5.833, 10.534, -12.446], [-0.022, 6.141, -12.426], [2.887, 1.793, -12.441], [5.903, 12.804, -12.413], [0.098, 8.452, -12.397], [7.246, 1.804, -12.381], [8.017, 10.995, -11.909], [5.05, 2.263, -11.897], [0.731, 2.266, -11.886], [3.688, 10.995, -11.801], [6.535, 6.702, -11.716], [2.193, 6.6, -11.697], [5.202, 4.646, -10.91], [8.124, 0.28, -10.91], [2.306, 9.013, -10.911], [6.534, 9.157, -10.873], [3.604, 0.375, -10.877], [0.814, 4.608, -10.824], [1.608, 11.4, -10.247], [7.209, 2.772, -10.209], [8.596, 6.905, -9.695], [4.225, 6.78, -9.594], [4.777, 10.85, -9.204], [4.761, 2.149, -9.062], [8.005, 10.872, -9.076], [0.888, 2.084, -9.059], [-0.024, -0.014, -7.675], [8.716, 4.462, -7.856], [8.712, 8.685, -7.672], [4.384, -0.109, -7.652], [4.348, 4.506, -7.768], [4.344, 8.732, -7.686], [6.537, 13.075, -6.152], [6.537, 4.358, -6.152], [6.537, 8.716, -6.152], [2.179, 0.0, -6.152], [2.179, 4.358, -6.152], [2.179, 8.716, -6.152], [6.537, 10.896, -4.608], [6.537, 2.179, -4.608], [6.537, 6.537, -4.608], [2.179, 10.896, -4.608], [2.179, 2.179, -4.608], [2.179, 6.537, -4.608], [0.0, 10.896, -3.064], [8.716, 2.179, -3.064], [8.716, 6.537, -3.064], [4.358, 10.896, -3.064], [4.358, 2.179, -3.064], [4.358, 6.537, -3.064], [0.0, 0.0, -1.532], [8.716, 4.358, -1.532], [8.716, 8.716, -1.532], [4.358, 0.0, -1.532], [4.358, 4.358, -1.532], [4.358, 8.716, -1.532], [6.537, 13.075, 0.0], [6.537, 4.358, 0.0], [6.537, 8.716, 0.0], [2.179, 0.0, 0.0], [2.179, 4.358, 0.0], [2.179, 8.716, 0.0], [6.537, 10.896, 1.544], [6.537, 2.179, 1.544], [6.537, 6.537, 1.544], [2.179, 10.896, 1.544], [2.179, 2.179, 1.544], [2.179, 6.537, 1.544], [0.0, 10.896, 3.088], [8.716, 2.179, 3.088], [8.716, 6.537, 3.088], [4.358, 10.896, 3.088], [4.358, 2.179, 3.088], [4.358, 6.537, 3.088], [0.0, 0.0, 4.62], [8.716, 4.358, 4.62], [8.716, 8.716, 4.62], [4.358, 0.0, 4.62], [4.358, 4.358, 4.62], [4.358, 8.716, 4.62], [6.537, 13.075, 6.152], [6.537, 4.358, 6.152], [6.537, 8.716, 6.152], [2.179, 0.0, 6.152], [2.179, 4.358, 6.152], [2.179, 8.716, 6.152], [6.509, 10.868, 7.625], [6.576, 2.211, 7.669], [6.509, 6.533, 7.741], [2.194, 10.914, 7.654], [2.244, 2.161, 7.71], [2.147, 6.532, 7.743], [8.698, 10.864, 9.108], [4.364, 10.923, 9.19], [8.749, 2.163, 9.216], [4.443, 2.141, 9.263], [4.319, 6.496, 9.348], [8.676, 6.495, 9.352], [5.462, 13.018, 10.415], [7.985, 13.007, 10.448], [4.296, 8.779, 10.737], [8.64, 8.782, 10.734], [8.638, 4.246, 10.907], [4.303, 4.252, 10.924], [2.083, 9.088, 12.253], [6.443, 9.079, 12.266], [2.06, 4.447, 12.73], [6.433, 4.458, 12.74], [0.537, 0.182, 12.875], [5.001, 0.229, 12.994], [1.451, 6.878, 13.957], [5.803, 6.885, 13.962], [8.495, 2.6, 13.952], [4.127, 2.632, 13.969], [2.747, 11.219, 13.977], [7.119, 11.227, 13.985], [2.765, 0.609, 14.87], [7.124, 0.618, 14.903], [8.576, 5.072, 14.946], [4.218, 5.081, 14.952], [1.392, 9.295, 15.033], [5.749, 9.303, 15.035], [1.952, 3.19, 15.448], [6.318, 3.192, 15.451], [0.54, 11.886, 15.469], [4.895, 11.873, 15.484], [7.952, 9.843, 15.529], [3.591, 9.839, 15.532], [0.635, 1.133, 15.552], [7.875, 7.571, 15.561], [4.989, 1.133, 15.558], [3.515, 7.571, 15.565], [6.435, 5.483, 15.607], [2.074, 5.479, 15.608], [4.064, 2.697, 16.836], [8.423, 2.698, 16.838], [2.642, 11.426, 16.871], [7.003, 11.425, 16.873], [3.973, 0.377, 16.906], [8.336, 0.377, 16.913], [1.2, 7.068, 16.909], [5.56, 7.07, 16.91], [1.069, 4.728, 16.938], [5.428, 4.729, 16.938], [6.914, 9.108, 16.979], [2.554, 9.109, 16.982], [1.802, 0.85, 17.467], [6.156, 0.85, 17.48], [7.618, 5.196, 17.498], [3.259, 5.196, 17.499], [0.357, 9.591, 17.523], [4.715, 9.59, 17.527], [3.264, 7.572, 18.638], [4.706, 11.946, 18.63], [6.145, 3.21, 18.623], [7.622, 7.573, 18.637], [0.349, 11.948, 18.63], [1.787, 3.208, 18.622], [3.958, 3.657, 19.157], [5.432, 8.023, 19.177], [6.874, 12.383, 19.158], [8.316, 3.658, 19.156], [1.074, 8.024, 19.175], [2.516, 12.385, 19.155], [5.31, 5.702, 19.239], [6.767, 10.07, 19.241], [8.211, 1.35, 19.213], [0.951, 5.701, 19.239], [2.408, 10.071, 19.24], [3.852, 1.35, 19.215], [3.067, 5.237, 20.576], [4.525, 9.597, 20.583], [5.971, 0.881, 20.566], [7.426, 5.237, 20.577], [0.167, 9.598, 20.583], [1.613, 0.882, 20.565], [2.946, 2.921, 20.624], [4.408, 7.28, 20.643], [5.855, 11.643, 20.634], [7.304, 2.921, 20.624], [0.049, 7.281, 20.643], [1.497, 11.643, 20.633], [5.114, 3.363, 21.163], [6.575, 7.723, 21.178], [8.024, 12.082, 21.167], [0.756, 3.363, 21.162], [2.216, 7.723, 21.178], [3.665, 12.083, 21.167], [5.119, 5.741, 22.331], [6.576, 10.101, 22.333], [8.024, 1.383, 22.32], [0.76, 5.742, 22.329], [2.216, 10.101, 22.332], [3.666, 1.383, 22.318], [5.834, 1.828, 22.856], [7.286, 6.189, 22.87], [0.028, 10.546, 22.874], [1.476, 1.83, 22.856], [2.928, 6.189, 22.868], [4.385, 10.544, 22.867], [7.166, 3.87, 22.919], [8.621, 8.229, 22.934], [1.357, 12.586, 22.92], [2.81, 3.871, 22.917], [4.263, 8.227, 22.933], [5.717, 12.585, 22.921], [4.93, 3.401, 24.262], [6.375, 7.762, 24.273], [7.835, 12.118, 24.27], [0.568, 3.406, 24.255], [2.015, 7.76, 24.272], [3.478, 12.116, 24.262], [4.817, 1.086, 24.325], [6.269, 5.446, 24.338], [7.725, 9.805, 24.343], [0.459, 1.09, 24.328], [1.909, 5.448, 24.333], [3.367, 9.806, 24.335], [6.983, 1.53, 24.857], [8.437, 5.899, 24.868], [1.177, 10.236, 24.881], [2.627, 1.53, 24.854], [4.077, 5.895, 24.873], [5.531, 10.24, 24.874]]}, "structure_relaxed_in_r2scan": {"lattice_angstrom": [[8.716, 0.0, 0.0], [0.0, 13.075, 0.0], [0.917, 1.879, 40.495]], "species": ["Mo", "Mo", "Mo", "Mo", "Mo", "Mo", "B", "B", "B", "B", "B", "Mo", "Mo", "Mo", "Mo", "Mo", "B", "Mo", "Mo", "B", "Mo", "B", "Mo", "Mo", "B", "B", "B", "Mo", "Mo", "B", "Mo", "Mo", "Mo", "Mo", "Mo", "Mo", "Al", "Al", "Al", "Al", "Al", "Al", "Ga", "Al", "Sb", "Sb", "Sb", "Sb", "Sb", "Sb", "Ga", "Ga", "Ga", "Ga", "Ga", "Ga", "Sb", "Sb", "Sb", "Sb", "Sb", "Sb", "Al", "Al", "Al", "Al", "Al", "Al", "Sb", "Sb", "Sb", "Sb", "Sb", "Sb", "Ga", "Ga", "Ga", "Ga", "Ga", "Ga", "Sb", "Sb", "Sb", "Sb", "Sb", "Sb", "Al", "Al", "Al", "Al", "Al", "Al", "Sb", "Sb", "Sb", "Sb", "Sb", "Sb", "Ga", "Ga", "Ga", "Ga", "Ga", "Ga", "Sb", "Sb", "Sb", "Sb", "Sb", "Sb", "Al", "Al", "Al", "Al", "Al", "Al", "Sb", "Sb", "Sb", "Sb", "Sb", "Sb", "Ga", "Ga", "Ga", "Ga", "Ga", "Ga", "Sb", "Sb", "Sb", "Sb", "Sb", "Sb", "Al", "Al", "Al", "Al", "Al", "Al", "Mo", "Mo", "Mo", "Mo", "Mo", "Mo", "Mo", "Mo", "Mo", "Mo", "B", "B", "B", "Mo", "B", "Mo", "B", "B", "Mo", "Mo", "Mo", "Mo", "B", "B", "Mo", "Mo", "B", "B", "B", "B", "Mo", "Mo", "Mo", "Mo", "Mo", "Mo", "Mo", "Mo", "Mo", "Mo", "Mo", "Mo", "B", "B", "B", "B", "B", "B", "Mo", "Mo", "Mo", "Mo", "Mo", "Mo", "Mo", "Mo", "Mo", "Mo", "Mo", "Mo", "B", "B", "B", "B", "B", "B", "Mo", "Mo", "Mo", "Mo", "Mo", "Mo", "Mo", "Mo", "Mo", "Mo", "Mo", "Mo", "B", "B", "B", "B", "B", "B", "Mo", "Mo", "Mo", "Mo", "Mo", "Mo", "Mo", "Mo", "Mo", "Mo", "Mo", "Mo", "B", "B", "B", "B", "B", "B", "Mo", "Mo", "Mo", "Mo", "Mo", "Mo"], "cartesian_positions_angstrom": [[1.764, 2.087, -14.463], [0.316, 10.778, -14.433], [6.126, 2.087, -14.452], [4.664, 10.774, -14.446], [3.184, 6.441, -14.421], [7.553, 6.435, -14.415], [3.932, 2.536, -13.937], [6.834, 11.246, -13.95], [2.483, 11.246, -13.902], [8.291, 2.547, -13.908], [5.382, 6.896, -13.897], [5.255, 4.599, -13.858], [8.157, 0.231, -13.88], [3.818, 0.218, -13.885], [0.92, 4.601, -13.851], [6.721, 8.925, -13.851], [1.022, 6.908, -13.858], [2.341, 8.938, -13.841], [1.555, 12.854, -12.539], [4.319, 6.157, -12.514], [7.375, 4.148, -12.518], [1.452, 10.518, -12.454], [4.457, 8.446, -12.509], [2.997, 4.103, -12.52], [5.827, 10.534, -12.514], [-0.038, 6.148, -12.484], [2.882, 1.804, -12.504], [5.904, 12.805, -12.54], [0.082, 8.455, -12.457], [7.23, 1.803, -12.45], [7.985, 10.99, -11.97], [5.028, 2.254, -11.931], [0.726, 2.247, -11.938], [3.693, 10.964, -11.912], [6.555, 6.73, -11.752], [2.207, 6.616, -11.746], [5.18, 4.65, -11.015], [8.058, 0.266, -10.976], [2.259, 9.039, -10.958], [6.454, 9.221, -10.882], [3.641, 0.347, -10.984], [0.817, 4.597, -10.919], [1.763, 11.541, -10.238], [7.176, 2.818, -10.3], [8.612, 6.876, -9.719], [4.242, 6.75, -9.604], [4.728, 10.798, -9.231], [4.735, 2.18, -9.1], [8.253, 10.859, -9.117], [0.771, 2.121, -9.072], [-0.02, -0.018, -7.659], [8.714, 4.508, -7.816], [8.717, 8.652, -7.675], [4.388, -0.114, -7.678], [4.347, 4.552, -7.755], [4.336, 8.708, -7.688], [6.537, 13.075, -6.152], [6.537, 4.358, -6.152], [6.537, 8.716, -6.152], [2.179, 0.0, -6.152], [2.179, 4.358, -6.152], [2.179, 8.716, -6.152], [6.537, 10.896, -4.608], [6.537, 2.179, -4.608], [6.537, 6.537, -4.608], [2.179, 10.896, -4.608], [2.179, 2.179, -4.608], [2.179, 6.537, -4.608], [0.0, 10.896, -3.064], [8.716, 2.179, -3.064], [8.716, 6.537, -3.064], [4.358, 10.896, -3.064], [4.358, 2.179, -3.064], [4.358, 6.537, -3.064], [0.0, 0.0, -1.532], [8.716, 4.358, -1.532], [8.716, 8.716, -1.532], [4.358, 0.0, -1.532], [4.358, 4.358, -1.532], [4.358, 8.716, -1.532], [6.537, 13.075, 0.0], [6.537, 4.358, 0.0], [6.537, 8.716, 0.0], [2.179, 0.0, 0.0], [2.179, 4.358, 0.0], [2.179, 8.716, 0.0], [6.537, 10.896, 1.544], [6.537, 2.179, 1.544], [6.537, 6.537, 1.544], [2.179, 10.896, 1.544], [2.179, 2.179, 1.544], [2.179, 6.537, 1.544], [0.0, 10.896, 3.088], [8.716, 2.179, 3.088], [8.716, 6.537, 3.088], [4.358, 10.896, 3.088], [4.358, 2.179, 3.088], [4.358, 6.537, 3.088], [0.0, 0.0, 4.62], [8.716, 4.358, 4.62], [8.716, 8.716, 4.62], [4.358, 0.0, 4.62], [4.358, 4.358, 4.62], [4.358, 8.716, 4.62], [6.537, 13.075, 6.152], [6.537, 4.358, 6.152], [6.537, 8.716, 6.152], [2.179, 0.0, 6.152], [2.179, 4.358, 6.152], [2.179, 8.716, 6.152], [6.513, 10.865, 7.636], [6.576, 2.209, 7.676], [6.516, 6.524, 7.752], [2.182, 10.911, 7.668], [2.235, 2.157, 7.716], [2.155, 6.523, 7.755], [8.694, 10.825, 9.136], [4.358, 10.875, 9.191], [8.748, 2.123, 9.223], [4.438, 2.114, 9.261], [4.331, 6.441, 9.358], [8.687, 6.433, 9.36], [5.432, 12.98, 10.412], [7.948, 12.973, 10.469], [4.347, 8.727, 10.74], [8.693, 8.718, 10.738], [8.632, 4.181, 10.952], [4.303, 4.198, 10.97], [2.142, 9.08, 12.248], [6.503, 9.086, 12.252], [2.07, 4.507, 12.767], [6.448, 4.519, 12.778], [0.508, 0.183, 12.89], [4.96, 0.211, 13.014], [1.398, 6.93, 13.935], [5.754, 6.934, 13.941], [8.526, 2.631, 13.974], [4.146, 2.652, 13.987], [2.811, 11.217, 13.931], [7.179, 11.225, 13.927], [2.742, 0.616, 14.874], [7.104, 0.632, 14.898], [8.556, 5.1, 14.955], [4.2, 5.103, 14.969], [1.387, 9.348, 15.019], [5.747, 9.351, 15.014], [1.946, 3.226, 15.459], [6.311, 3.23, 15.46], [0.533, 11.89, 15.466], [4.889, 11.876, 15.483], [7.929, 9.854, 15.509], [3.571, 9.852, 15.513], [0.641, 1.15, 15.55], [7.839, 7.558, 15.564], [4.995, 1.148, 15.563], [3.479, 7.559, 15.564], [6.415, 5.518, 15.588], [2.053, 5.514, 15.586], [4.056, 2.711, 16.864], [8.413, 2.713, 16.862], [2.633, 11.435, 16.88], [6.992, 11.435, 16.882], [3.957, 0.385, 16.914], [8.318, 0.388, 16.92], [1.169, 7.079, 16.932], [5.528, 7.081, 16.935], [1.041, 4.757, 16.945], [5.401, 4.758, 16.948], [6.867, 9.113, 16.964], [2.51, 9.114, 16.968], [1.786, 0.878, 17.454], [6.14, 0.875, 17.464], [7.584, 5.218, 17.481], [3.223, 5.217, 17.48], [0.308, 9.6, 17.495], [4.668, 9.596, 17.499], [3.257, 7.598, 18.662], [4.712, 11.967, 18.638], [6.149, 3.247, 18.639], [7.614, 7.602, 18.662], [0.353, 11.97, 18.637], [1.79, 3.245, 18.64], [3.963, 3.695, 19.149], [5.428, 8.065, 19.172], [6.879, 12.422, 19.138], [8.322, 3.696, 19.149], [1.071, 8.066, 19.167], [2.521, 12.426, 19.134], [5.293, 5.749, 19.254], [6.757, 10.117, 19.246], [8.203, 1.399, 19.22], [0.937, 5.751, 19.253], [2.397, 10.117, 19.246], [3.846, 1.4, 19.222], [3.071, 5.247, 20.59], [4.52, 9.605, 20.596], [5.976, 0.884, 20.576], [7.431, 5.248, 20.59], [0.161, 9.603, 20.596], [1.619, 0.884, 20.58], [2.922, 2.928, 20.665], [4.376, 7.292, 20.692], [5.827, 11.649, 20.673], [7.28, 2.928, 20.662], [0.018, 7.29, 20.692], [1.468, 11.647, 20.671], [5.093, 3.403, 21.155], [6.551, 7.769, 21.172], [8.001, 12.128, 21.15], [0.733, 3.403, 21.157], [2.19, 7.769, 21.171], [3.64, 12.131, 21.149], [5.159, 5.775, 22.366], [6.606, 10.138, 22.375], [8.061, 1.416, 22.359], [0.798, 5.774, 22.366], [2.25, 10.137, 22.376], [3.702, 1.419, 22.355], [5.874, 1.89, 22.834], [7.327, 6.254, 22.856], [0.061, 10.609, 22.851], [1.516, 1.89, 22.842], [2.968, 6.254, 22.85], [4.418, 10.611, 22.85], [7.177, 3.939, 22.936], [8.631, 8.296, 22.956], [1.371, 12.651, 22.935], [2.824, 3.94, 22.938], [4.27, 8.298, 22.952], [5.729, 12.655, 22.94], [4.952, 3.425, 24.273], [6.402, 7.788, 24.294], [7.861, 12.143, 24.276], [0.592, 3.426, 24.272], [2.041, 7.786, 24.293], [3.497, 12.14, 24.283], [4.812, 1.109, 24.37], [6.28, 5.481, 24.375], [7.722, 9.835, 24.384], [0.461, 1.108, 24.376], [1.916, 5.478, 24.373], [3.365, 9.834, 24.387], [6.979, 1.582, 24.869], [8.447, 5.94, 24.879], [1.172, 10.289, 24.878], [2.625, 1.575, 24.874], [4.09, 5.944, 24.87], [5.53, 10.291, 24.881]]}}], "notes_on_the_results": {"notes": ["the search could add or remove atoms at the chemical potentials given, as if from a reservoir, and the interface energy includes what that gained; had the two crystals been their only source, with pure elements left over or the alloy's proportions shifted, the same cells would give 1.74 J/m², or less if those elements reacted in turn", "along (001) this ordered alloy is a stack of pure planes, and the search tried only three of each face's four endings, so which parent compound's layer meets the contact, and a surplus of up to a plane, may come from that limit or from only a slight preference"]}, "run_times": ["structure search with the learned potential PET-MAD (248 atoms): 1,826 s on 16 vCPUs (AMD EPYC).", "r²SCAN relaxation of a contact's cell in our DFT code (248 atoms): 987 s on 32 vCPUs (Intel Xeon).", "r²SCAN single point of a contact's cell in our DFT code (248 atoms): 177 s on 60 vCPUs (AMD EPYC).", "r²SCAN single point of the bulk semiconductor in our DFT code (4 atoms): 7 s on 16 vCPUs (Intel Xeon).", "r²SCAN single points of the bulk references in our DFT code, 5 runs (2 to 12 atoms): 4 to 13 s each on 8 vCPUs (AMD EPYC).", "r²SCAN single points of the bulk references in our DFT code, 2 runs (1 atoms): 5 to 8 s each on 16 vCPUs (AMD EPYC, Intel Xeon)."]}